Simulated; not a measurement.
{"formula": "Gd4GaSbS9", "space_group": "Aea2", "property": "a calculation that gave no result", "of": "relaxed structure and ground state", "method": {"name": "PBE", "program": "VASP 6.6.1", "in_general": "The crystal is relaxed with density functional theory in VASP, a plane-wave PAW code, using PBE, a GGA functional, with spin. DFT starts from a learned potential's guess (PET-MAD or PET-OMat) where that lies near the starting structure, and from the starting structure too where the guess goes far. A few collinear magnetic orders are tried wherever a moment survives, and the relaxation keeps the starting symmetry unless such an order lowers it. All this is at 0 K, for perfectly ordered crystals, without zero-point energy, spin–orbit coupling, a Hubbard U or long-range dispersion forces. VASP gives the energies, forces and stresses, and our own optimiser moves the atoms and the cell, with the stress corrected for the finite cutoff."}, "notes": ["Its times may leave out other runs that it had begun."], "structure": {"relaxed_in": null, "starting_structure": "a measured one from the Crystallography Open Database", "before_relaxation": {"space_group": "Aea2", "cell": {"a": 13.573, "b": 13.896, "c": 14.098}, "sites": [["Gd", "8b", 0.101, 0.172, 0], ["Gd", "8b", 0.1039, 0.1115, 0.4466], ["Gd", "8b", 0.1817, 0.1657, 0.7164], ["Gd", "8b", 0.1859, 0.3907, 0.4893], ["Ga", "8b", 0.0923, 0.3948, 0.2267], ["Sb", "8b", 0.1127, 0.4204, 0.7597], ["S", "4a", 0, 0, 0.0077], ["S", "4a", 0, 0, 0.6365], ["S", "8b", 0.0072, 0.1948, 0.8212], ["S", "8b", 0.0677, 0.253, 0.5746], ["S", "8b", 0.0815, 0.0936, 0.2481], ["S", "8b", 0.0994, 0.41, 0.9325], ["S", "8b", 0.19, 0.3021, 0.1313], ["S", "8b", 0.1973, 0.4885, 0.314], ["S", "8b", 0.2459, 0.2342, 0.3832], ["S", "8b", 0.249, 0.0572, 0.0691]]}}, "notes_on_the_results": {"notes": ["It was stopped before it finished."]}, "run_times": {"this_calculation": ["The learned potential PET-OMat, first guess at the structure, which DFT may not use (60 atoms): 10 s on 4 vCPUs (Intel Xeon).", "VASP, PBE single point, 13 runs (60 atoms, spin-polarised): from 14 min (4 k-points, light settings) to 57 min (3×3×3 k-mesh) on 32 vCPUs, summing to 6.2 h.", "The learned potential PET-OMat, finite-difference Hessian to precondition DFT's relaxation (60 atoms): 16 s on 4 vCPUs (Intel Xeon).", "VASP, PBE relaxation (60 atoms, 4 k-points, spin-polarised, 4 steps): 3.4 h on 32 vCPUs (AMD EPYC).", "VASP, PBE single point with band energies, unfinished (60 atoms, 3×3×3 k-mesh, spin-polarised): 10 h on 32 vCPUs (AMD EPYC).", "Together these used 629 vCPU-hours."]}}